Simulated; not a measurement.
{"formula": "CaZn2N2", "space_group": "P-3m1", "property": "Seebeck coefficient against doping and temperature", "of": {"carriers": "holes"}, "method": {"name": "Boltzmann equation at a constant relaxation time, on HSE06's bands with spin–orbit coupling, as our own script fitted them to its levels and r²SCAN's", "program": "The DFT code and BoltzTraP2 26.3.1", "known_error": "In our only tests with gaps over 1 eV in r²SCAN, on three oxides and TiCoSb, whose gaps reach 2.2 eV, it fell short of all 14 measured coefficients, typically by a third."}, "notes": ["BoltzTraP2 interpolated the bands from 154 k-points that symmetry leaves distinct, and misses further points near the edges by about 3 meV.", "Each mass is that of one parabolic band with as many holes and the same conductivity or Seebeck coefficient.", "The values without an axis are for grains of all orientations side by side.", "While one sign of carrier conducts, the coefficient depends on how the relaxation time changes with energy, and not on its length. The second set of values has scattering in proportion to the density of states, which in doped crystals missed measurements by more, nearly always falling short, and sometimes had the wrong sign.", "Doping only moves the Fermi level in the static crystal's bands, which is crude at 10²¹ per cm³. Phonon drag and polarons are left out, and whether the crystal can be so doped or so heated isn't calculated.", "The remaining notes are on the crystal's structure and ground state.", "The gap in r²SCAN is typically 20 to 30% too narrow, by our tests."], "structure": {"cell": {"a": 3.44, "c": 5.977}, "sites": [["Ca", "1a", 0, 0, 0], ["Zn", "2d", "1/3", "2/3", 0.3617], ["N", "2d", "1/3", "2/3", 0.7387]], "relaxed_in": "r²SCAN", "starting_structure": "a calculated one from the Materials Project"}, "values": {"net_doping_per_cm3": [1e+18, 1e+19, 1e+20, 1e+21], "seebeck_coefficient_microvolt_per_K": {"300 K": [526, 330, 149, 60], "600 K": [633, 435, 246, 108], "900 K": [703, 505, 312, 148]}, "seebeck_coefficient_with_scattering_by_density_of_states_microvolt_per_K": {"300 K": [469, 274, 98, 31], "600 K": [561, 363, 175, 59], "900 K": [623, 425, 234, 88]}, "seebeck_coefficient_by_axis_microvolt_per_K": {"a": {"300 K": [524, 327, 146, 57], "600 K": [626, 429, 240, 105], "900 K": [696, 498, 305, 145]}, "c": {"300 K": [537, 341, 165, 67], "600 K": [658, 461, 272, 118], "900 K": [725, 527, 332, 155]}}, "conductivity_over_relaxation_time_1e18_per_ohm_m_s": {"300 K": [0.04, 0.4, 3.8, 30], "600 K": [0.035, 0.35, 3.4, 30], "900 K": [0.032, 0.32, 3.2, 29]}, "conductivity_over_relaxation_time_by_axis_1e18_per_ohm_m_s": {"a": {"300 K": [0.049, 0.49, 4.6, 33], "600 K": [0.042, 0.42, 4.0, 33], "900 K": [0.037, 0.37, 3.6, 32]}, "c": {"300 K": [0.021, 0.21, 2.1, 23], "600 K": [0.021, 0.21, 2.2, 23], "900 K": [0.022, 0.22, 2.2, 23]}}, "fermi_level_below_the_valence_band_top_eV": {"300 K": [-0.09, -0.03, 0.05, 0.22], "600 K": [-0.25, -0.13, 0.0, 0.21], "900 K": [-0.43, -0.25, -0.06, 0.18]}, "conductivity_mass_in_electron_masses": {"300 K": [0.71, 0.71, 0.75, 0.95], "600 K": [0.81, 0.81, 0.83, 0.95], "900 K": [0.88, 0.88, 0.89, 0.96]}, "seebeck_mass_in_electron_masses": {"300 K": [1.3, 1.3, 1.3, 2.0], "600 K": [1.5, 1.5, 1.5, 2.0], "900 K": [1.7, 1.7, 1.7, 2.0]}, "highest_power_factor_over_relaxation_time_1e10_W_per_m_K2_s": {"300 K": 11, "600 K": 35, "900 K": 64}, "doping_at_that_power_factor_per_cm3": {"300 K": 1e+21, "600 K": 1e+21, "900 K": 1e+21}, "seebeck_coefficient_at_that_power_factor_microvolt_per_K": {"300 K": 60, "600 K": 108, "900 K": 148}, "with_a_coefficient_of_at_least_100_microvolt_per_K": {"highest_power_factor_over_relaxation_time_1e10_W_per_m_K2_s": {"300 K": 8.4}, "doping_at_that_power_factor_per_cm3": {"300 K": 1e+20}, "seebeck_coefficient_at_that_power_factor_microvolt_per_K": {"300 K": 130}}, "gap_of_these_bands_eV": 1.89}, "ground_state": {"method": "r²SCAN", "program": "dft", "energy_above_hull_meV_per_atom": 0, "magnetic_order": "none"}, "notes_on_the_results": {"notes": ["The bands are r²SCAN's, corrected by a fit to HSE06's own levels at 71 k-points. Near the edges the fit misses a point that is left out of it by about 3 meV, on average.", "The bands have a gap of 1.89 eV, against a gap of 1.12 eV in r²SCAN with spin–orbit coupling.", "Within 0.3 eV of their top, the valence bands have maxima at Γ (one valley, shared by 2 bands) and at Γ (one valley, 0.16 eV lower).", "The highest power factor is sought among the dopings of 10¹⁷ to 10²¹ per cm³ that give the coefficient the carriers' own sign, and leave the Fermi level within 0.5 eV of the gap. At 300, 600 and 900 K it is still rising at one of those limits. At 300 K its coefficient is under 100 μV/K in size, so the carriers' own conduction of heat would leave a poor thermoelectric."]}, "run_times": {"this_property": ["r²SCAN+SOC single point with band energies, 4 runs (5 atoms, 196 k-points): from 9 s (bands at 19 k-points) to 14 s (bands at 94 k-points) on 4 vCPUs (AMD EPYC), summing to 45 s.", "Gaussian-process model of a hybrid's correction to the bands, 3 runs: 1 s each on 4 vCPUs, summing to 3 s.", "HSE06+SOC single point with band energies, 2 runs (5 atoms, 144 k-points, light settings): 29 s (bands at 27 k-points) and 37 s (bands at 20 k-points) on 16 vCPUs (AMD EPYC).", "BoltzTraP2, band interpolation and Boltzmann transport (5 atoms, 6 bands, 154 irreducible k-points): 8 s on 4 vCPUs (Intel Xeon).", "BoltzTraP2, band interpolation and search for valleys (5 atoms, 6 bands, 154 irreducible k-points): 5 s on 4 vCPUs (Intel Xeon).", "Together these used 22 vCPU-minutes."]}}